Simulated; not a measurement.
{"formula": "Al(IO3)3", "space_group": "P6_3", "property": "effective masses", "method": {"name": "r²SCAN without spin–orbit coupling or phonons, as the bare bands' conductivity masses, averaged over each edge's carriers at 300 K", "program": "The DFT code and BoltzTraP2 26.3.1", "known_error": "We have no test on bands as narrow as its holes', whose masses depend strongly on the functional, and whose real carriers often hop as small polarons, while in our tests the electrons' masses of 12 semiconductors were 8% off HSE06's."}, "notes": ["A carrier's mass is the harmonic mean over directions.", "The distance to the next band is the least at one k-point, among the states within 0.1 eV of the edge.", "Spin–orbit coupling on its heavy atoms can change the masses markedly.", "Coordinates of k are in the reciprocal axes of the conventional cell.", "The remaining notes are on the crystal's structure and ground state.", "The gap in r²SCAN is typically 20 to 30% too narrow, by our tests."], "structure": {"cell": {"a": 9.018, "c": 5.25}, "sites": [["Al", "2b", "1/3", "2/3", 0], ["I", "6c", 0.0226, 0.3355, 0.6416], ["O", "6c", 0.0423, 0.2161, 0.8982], ["O", "6c", 0.132, 0.5498, 0.7941], ["O", "6c", 0.1935, 0.7103, 0.2218]], "relaxed_in": "r²SCAN", "starting_structure": "a calculated one from the Materials Project"}, "values": {"electron_mass_mₑ": 0.96, "electron_masses_by_direction_mₑ": {"in the ab plane": 1.0, "along c": 0.89}, "electron_density_of_states_mass_mₑ": 0.89, "effective_density_of_conduction_states_at_300_K_per_cm3": 2.1e+19, "conduction_bottom_at": "Γ", "distance_to_the_next_conduction_band_eV": 0.11, "hole_mass_mₑ": 10, "hole_masses_by_direction_mₑ": {"in the ab plane": 24, "along c": 4.8}, "hole_density_of_states_mass_mₑ": 19, "effective_density_of_valence_states_at_300_K_per_cm3": 2e+21, "valence_top_at": "near k = (0.07, 0.28, 0.2)", "distance_to_the_next_valence_band_eV": 0.0}, "ground_state": {"method": "r²SCAN", "program": "dft", "energy_above_hull_meV_per_atom": 0, "magnetic_order": "none"}, "notes_on_the_results": {"notes": ["The remaining notes are on the crystal's structure and ground state.", "An estimate puts this formula's other structure higher. It rests on a stored DFT result in the DFT code's r²SCAN+rVV10, shifted by a fit to the scale of the DFT code's r²SCAN. Only the shift depends on a structure that a learned potential relaxed."]}, "run_times": {"this_property": ["r²SCAN single point with band energies, 5 runs (26 atoms, 45 k-points): from 16 s (bands at 25 k-points) to 63 s (bands at 320 k-points) on 16 vCPUs (AMD EPYC), summing to 3.6 min.", "r²SCAN single point with band energies, 2 runs (26 atoms, 45 k-points): 25 s (bands at 1 k-point) and 29 s (bands at 12 k-points) on 4 vCPUs (AMD EPYC).", "BoltzTraP2, band interpolation and Boltzmann transport (26 atoms, 11 bands, 334 irreducible k-points): 21 s on 4 vCPUs (AMD EPYC).", "Together these used 63 vCPU-minutes."]}}